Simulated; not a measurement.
{"formula": "Ca2Rh3GaSi4", "space_group": "P-4m2", "property": "electric field gradients and quadrupole couplings", "method": {"name": "r²SCAN", "program": "dft", "known_error": "In our tests on 74 crystals, 83 quadrupole couplings of various elements lay typically 10% from the measured ones, and within 25% four times in five, though small ones can be far off."}, "notes": ["The gradients are for atoms at rest. Vzz is the tensor's principal value of largest size. A coupling is the size of eQVzz/h, for the isotope's tabulated quadrupole moment Q (Stone, IAEA, INDC(NDS)-0833, 2021). A site's number counts its element's sites in the structure's order."], "structure": {"cell": {"a": 4.057, "c": 10.282}, "sites": [["Ca", "2g", 0, 0.5, 0.2537], ["Rh", "1a", 0, 0, 0], ["Rh", "2g", 0, 0.5, 0.6236], ["Ga", "1b", 0.5, 0.5, 0], ["Si", "1c", 0.5, 0.5, 0.5], ["Si", "1d", 0, 0, 0.5], ["Si", "2g", 0, 0.5, 0.8587]], "relaxed_in": "r²SCAN", "starting_structure": "a calculated one from the Alexandria database"}, "values": {"sites": {"Ca": {"Vzz_1e21_V_per_m2": 1.64, "asymmetry": 0.26, "isotope": "43Ca", "quadrupole_coupling_size_MHz": 1.62, "highest_NQR_line_MHz": 0.344}, "Rh1": {"Vzz_1e21_V_per_m2": -1.89, "asymmetry": 0.0}, "Rh2": {"Vzz_1e21_V_per_m2": -4.03, "asymmetry": 0.42}, "Ga": {"Vzz_1e21_V_per_m2": -2.72, "asymmetry": 0.0, "Vzz_axis": "along c", "isotope": "69Ga", "quadrupole_coupling_size_MHz": 11.2, "highest_NQR_line_MHz": 5.62}, "Si1": {"Vzz_1e21_V_per_m2": -2.31, "asymmetry": 0.0}, "Si2": {"Vzz_1e21_V_per_m2": -2.4, "asymmetry": 0.0}, "Si3": {"Vzz_1e21_V_per_m2": 1.39, "asymmetry": 0.26}}}, "ground_state": {"method": "r²SCAN", "program": "dft", "energy_above_hull_meV_per_atom": 108, "magnetic_order": "none"}, "notes_on_the_results": {"notes": ["By Löwdin's projections, Ga's p orbital along the axis of Vzz holds 0.83 electrons, and the two across it 0.76 each on average. These counts move charge from anions to cations, so they compare only between sites with like neighbours, and to about 0.03 electron. In our tests an imbalance of under 0.2 electron followed the gradient poorly.", "At Ca, Rh1, Rh2, Si1, Si2 and Si3, a coarser mesh of k-points may change the gradient by up to a quarter, or by 0.04 × 10²¹ V/m² where it is small."]}, "run_times": {"this_property": ["r²SCAN single point with electric field gradients, 2 runs (10 atoms): 14 s (1,152 k-points) and 20 s (2,312 k-points) on 16 vCPUs (AMD EPYC).", "r²SCAN single point (10 atoms, 576 k-points): 38 s on 4 vCPUs (AMD EPYC).", "Together these used 12 vCPU-minutes."]}}